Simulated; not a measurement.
{"title": "Mn dissolved in IrSi", "series": ["Guests in IrSi, between the sites", "Guests in IrSi, on the Ir site", "Guests in IrSi, on the Si site", "Mn in silicides, between the sites", "Mn in silicides, on a metal's site", "Mn in silicides, on a non-metal's site"], "method": "Plane-wave PAW DFT in our DFT code, in a neutral periodic cell of the ideal crystal, of fixed size, at 0 K, with no zero-point energy or spin–orbit coupling. The learned potential PET-OMat-S 1.0 proposed starting structures, and gives none of the values. r²SCAN relaxed them with quicker settings: a 2×2×2 k-mesh, a smearing of 0.2 eV, coarser grids, larger cores for a host's late metals, and plane waves that fade out around 390 eV. r²SCAN's energies are single points at those structures, on a 6×6×5 mesh (interpolated from a coarser one) with that cutoff at 570 eV and a search for lower electronic and magnetic states, and are extrapolated from a smearing of 0.1 eV to none. PBEsol, RPBE and optB86b-vdW gave single points on the coarse mesh, with spin only where r²SCAN has moments and with those structures stretched to each one's own lattice, and take r²SCAN's correction for the mesh.", "definitions": "A solution energy is that of putting one guest atom in the crystal, and is positive where that costs energy. The guest comes from face-centred cubic Mn (not the measured α phase), begun antiferromagnetic, whose atoms' moments, in μB, are 3.7 in r²SCAN, 0.8 in PBEsol, 2.1 in RPBE and 1.3 in optB86b-vdW. A removed host atom goes to a reservoir at either of two limits. Each is where the host meets that pure element (face-centred cubic Ir; diamond-cubic Si) or, if that comes first, where the other element's vacancies cost nothing. Each method has its own limits, which are named as in r²SCAN. These are outer bounds, which ignore antisites, the host's other compounds and any that the guest would form. A relaxation volume is by how much the defect would swell the crystal at a fixed shape (which the bulk modulus also assumes), from the cell's pressure. The strain energy is roughly what that swelling would take off the solution energy, and hasn't been taken off. A route's highest saddle includes the making of any vacancy, and so is its activation energy in equilibrium, along its easiest direction. Routes and sites that aren't listed aren't compared, and may be lower.", "known_errors": "These solution energies haven't been checked against measurements. Interstitials' barriers in compounds haven't been checked against measurements. In compounds, activation energies were on average 51% off the measured ones, and 9 of 10 were too high. That misses our mark for the values. In tests, a final mesh 1.6 times as dense moved 9 solution energies by 0.03 eV on average (0.9% of their size, and 0.06 eV at most). Cells of twice the size moved 15 solution energies by 0.05 eV on average (1.4% of their size, and 0.19 eV at most). VASP in our DFT code's place moved 9 solution energies by 0.01 eV on average (0.3% of their size, and 0.03 eV at most).", "host": {"name": "IrSi", "structure": "MnP type", "space_group": "Pnma (62)", "r²SCAN lattice constants, Å": [5.54, 3.259, 6.265], "r²SCAN bulk modulus, GPa": 242, "supercell": "96 sites, at least 11.61 Å from their images", "formation energy, eV per atom": {"r²SCAN": -0.73, "PBEsol": -0.73, "RPBE": -0.66, "optB86b-vdW": -0.65}, "r²SCAN mean Bader charges, e": {"Ir": -1.32, "Si": 1.32}, "r²SCAN chemical potentials, in eV from the pure elements'": {"Ir-rich": {"Ir": 0.0, "Si": -1.46}, "Si-rich": {"Ir": -1.46, "Si": 0.0}}}, "sites": {"on the Ir site": {"solution energy, eV": {"against pure Ir": {"r²SCAN": 0.4, "PBEsol": 0.68, "RPBE": 0.47, "optB86b-vdW": 0.57}, "Ir-rich": {"r²SCAN": 0.4, "PBEsol": 0.68, "RPBE": 0.47, "optB86b-vdW": 0.57}, "Si-rich": {"r²SCAN": -1.06, "PBEsol": -0.77, "RPBE": -0.86, "optB86b-vdW": -0.72}}, "agreement": "r²SCAN, PBEsol, RPBE and optB86b-vdW put its value against pure Ir from 0.40 to 0.68 eV, a spread of 70% of r²SCAN's value.", "in r²SCAN": {"guest's nearest atoms' distances, Å": {"Si": [2.46, 2.46, 2.51, 2.51, 2.59, 2.59], "Ir": [2.73, 2.76, 2.89, 2.89]}, "guest's Bader charge, e": 0.67, "guest's Bader volume, Å³": 10.6, "guest's moment, μB": 3.22, "relaxation volume, Å³": -0.3, "those distances in the perfect crystal, Å": {"Si": [2.4, 2.4, 2.44, 2.46, 2.56, 2.56], "Ir": [2.83, 2.83, 3.04, 3.04]}, "guest's distance from the site, Å": 0.07, "largest move of a host atom, Å": 0.12, "strain energy of the fixed cell, eV": 0.0, "atoms around the guest (x y z from it, Å)": "Si -1.02 1.63 1.54; Si -1.02 -1.63 1.54; Si -1.85 0.00 -1.69; Si 0.96 0.00 2.32; Si 1.79 -1.68 -0.83; Si 1.79 1.68 -0.83; Ir 2.66 0.00 0.59; Ir -2.69 0.00 0.61; Ir -0.02 1.54 -2.44; Ir -0.02 -1.54 -2.44; Ir 0.01 -3.24 0.08; Ir 0.01 3.24 0.08"}}, "on the Si site": {"solution energy, eV": {"against pure Si": {"r²SCAN": 1.81, "PBEsol": 2.57, "RPBE": 2.02, "optB86b-vdW": 2.24}, "Ir-rich": {"r²SCAN": 0.35, "PBEsol": 1.11, "RPBE": 0.69, "optB86b-vdW": 0.95}, "Si-rich": {"r²SCAN": 1.81, "PBEsol": 2.57, "RPBE": 2.02, "optB86b-vdW": 2.24}}, "agreement": "r²SCAN, PBEsol, RPBE and optB86b-vdW put its value against pure Si from 1.81 to 2.57 eV, a spread of 42% of r²SCAN's value.", "in r²SCAN": {"guest's nearest atoms' distances, Å": {"Ir": [2.54, 2.54, 2.6, 2.62, 2.62, 2.67], "Si": [2.74, 2.74, 3.28, 3.28]}, "guest's Bader charge, e": 0.94, "guest's Bader volume, Å³": 10.4, "guest's moment, μB": 3.77, "relaxation volume, Å³": 3.2, "those distances in the perfect crystal, Å": {"Ir": [2.4, 2.4, 2.44, 2.46, 2.56, 2.56], "Si": [2.71, 2.71]}, "guest's distance from the site, Å": 0.19, "largest move of a host atom, Å": 0.24, "strain energy of the fixed cell, eV": 0.01, "atoms around the guest (x y z from it, Å)": "Ir -1.10 -1.85 1.35; Ir -1.10 1.85 1.35; Ir 1.77 0.00 -1.91; Ir 1.72 -1.84 0.74; Ir 1.72 1.84 0.73; Ir -1.03 0.00 -2.46; Si -2.03 1.59 -0.92; Si -2.03 -1.59 -0.92; Si -0.03 -3.27 -0.23; Si -0.03 3.27 -0.23; Si 2.64 0.00 2.06; Si -2.72 0.00 2.10; Si 0.72 -1.67 2.97; Si 0.72 1.67 2.97"}}, "added, as an interstitial": {"solution energy, eV": {"r²SCAN": 1.55, "PBEsol": 1.64, "RPBE": 1.38, "optB86b-vdW": 1.36}, "agreement": "r²SCAN, PBEsol, RPBE and optB86b-vdW put it from 1.36 to 1.64 eV, a spread of 18% of r²SCAN's value.", "in r²SCAN": {"form": "The guest lies off the sites, 1.94 Å from the nearest.", "guest's nearest atoms' distances, Å": {"Si": [2.26, 2.26, 2.31, 2.37], "Ir": [2.5, 2.5, 2.53, 2.53, 2.57, 2.64]}, "guest's Bader charge, e": 0.5, "guest's Bader volume, Å³": 8.7, "guest's moment, μB": 2.57, "relaxation volume, Å³": 14.7, "guest's moment in the other methods, μB": {"PBEsol": 1.39, "RPBE": 1.93, "optB86b-vdW": 1.55}, "atoms around the guest (x y z from it, Å)": "Si 0.16 1.91 -1.21; Si 0.16 -1.91 -1.21; Si -0.73 0.00 2.19; Si 2.37 0.00 -0.08; Ir 1.17 1.86 1.19; Ir 1.17 -1.86 1.19; Ir -1.59 -1.85 0.68; Ir -1.60 1.85 0.68; Ir -1.66 0.00 -1.96; Ir 1.08 0.00 -2.41; Si -3.34 0.00 -0.21", "strain energy of the fixed cell, eV": 0.12}}}, "compared": {"Ir-rich": {"lowest of these sites": {"r²SCAN": "Si site", "PBEsol": "Ir site", "RPBE": "Ir site", "optB86b-vdW": "Ir site"}, "each route's highest saddle over the guest on its lowest site, eV": {"as an interstitial": {"r²SCAN": 2.55, "PBEsol": 2.81, "RPBE": 2.53, "optB86b-vdW": 2.66}, "by Ir vacancies": {"r²SCAN": 4.38, "PBEsol": 4.59, "RPBE": 4.06, "optB86b-vdW": 4.23}}, "lowest of these routes": {"r²SCAN": "as an interstitial", "PBEsol": "as an interstitial", "RPBE": "as an interstitial", "optB86b-vdW": "as an interstitial"}}, "Si-rich": {"lowest of these sites": {"r²SCAN": "Ir site", "PBEsol": "Ir site", "RPBE": "Ir site", "optB86b-vdW": "Ir site"}, "each route's highest saddle over the guest on its lowest site, eV": {"as an interstitial": {"r²SCAN": 3.96, "PBEsol": 4.27, "RPBE": 3.86, "optB86b-vdW": 3.95}, "by Ir vacancies": {"r²SCAN": 2.86, "PBEsol": 3.13, "RPBE": 2.74, "optB86b-vdW": 2.93}}, "lowest of these routes": {"r²SCAN": "by Ir vacancies", "PBEsol": "by Ir vacancies", "RPBE": "by Ir vacancies", "optB86b-vdW": "by Ir vacancies"}}}, "run_times": ["r²SCAN relaxation of the perfect supercell, in our DFT code (96 atoms): 40 s on 16 vCPUs (AMD EPYC).", "r²SCAN single points at the full cutoff, on the fine mesh with a search for lower electronic states, and on the coarse mesh, in our DFT code, 8 runs (96 to 97 atoms): 25 to 37 s each on one H100.", "single points in PBEsol, RPBE, optB86b-vdW, in our DFT code, 4 runs (96 to 97 atoms): 12 to 107 s each on one H100.", "relaxations of a reference crystal or molecule in each functional, in our DFT code, 8 runs (1 to 8 atoms): 8 to 145 s each on 8 vCPUs (AMD EPYC, Intel Xeon).", "a search for single sites' forms with the learned potential PET-OMat-S 1.0, which only proposes structures, 2 runs (96 atoms): 78 to 81 s each on 4 vCPUs (AMD EPYC, Intel Xeon).", "r²SCAN relaxations of one site, in our DFT code, 2 runs (96 atoms): 153 to 155 s each on 8 vCPUs (AMD EPYC).", "a search for forms and paths with the learned potential PET-OMat-S 1.0, which only proposes structures, 2 runs (97 atoms): 338 to 682 s each on 8 vCPUs (AMD EPYC, Intel Xeon).", "a stretch of the search for the lowest path, which is many r²SCAN relaxations and elastic bands, in our DFT code (97 atoms): 477 s on one H100."]}